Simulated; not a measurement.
{"title": "HCl replacing H on (*Ge)(*GeH)(*Si)SiH, on Si₀.₅Ge₀.₅(100)-(2×1), with one H on each dimer atom, at site 2", "sort": "exchange of an end group", "process": "chemical etching, by neutral molecules or atoms in a vacuum, with no ions, light or solvent", "equation": "(*Ge)(*GeH)(*Si)SiH + HCl(g) → (*Ge)(*GeH)(*Si)SiCl + H₂(g)", "notation": "A star marks an atom that is bound to the rest of the solid, a dot a dangling bond, and (g) one molecule or atom in the gas.", "surface": "Si₀.₅Ge₀.₅(100)-(2×1), with one H on each dimer atom.", "molecules": ["HCl, hydrogen chloride"], "series": [{"series": "A molecule breaks one of a surface atom's bonds (the proton's relay: none; the surface: Si₀.₅Ge₀.₅(100)-(2×1), with one H on each dimer atom; the site: 2; the bond: to H; the atom's end groups: H; the atom's bonds to the solid: 3)", "what_changes": "the etchant", "here": "HCl"}, {"series": "A molecule breaks one of a surface atom's bonds (the etchant: HCl; the proton's relay: none; the atom's end groups: H; the atom's bonds to the solid: 3; the kind of bond: an end group's)", "what_changes": "the surface and its site", "here": "Si₀.₅Ge₀.₅(100)-(2×1), with one H on each dimer atom; site 2; (*Ge)(*GeH)(*Si)SiH; bond to H"}], "method": {"slab": "The slab was cut from the bulk crystal, with 7 atomic layers and an H-capped back. The lowest 2 layers and their H are held. For this record DFT relaxed all but the 32 held atoms of the slab's 80 (Ge₂₈Si₂₈H₂₄), in a periodic cell of 11.07 by 11.07 Å at 90° (1.22 nm²) that is 25 Å high.", "dft": "Plane-wave PAW DFT, with a cutoff of 510 eV (around which the plane waves fade out), a 2×2 mesh of k-points shifted from Γ by 0.5 and 0.5 of a step, Gaussian smearing of 0.01 eV and a dipole correction. Each gas is one molecule in a box, at the same cutoff. Structures were converged on r²SCAN+rVV10's own forces, to 0.03 eV/Å unless a doubt says otherwise, by our optimiser, in which a learned potential only chooses the next point. Each energy is then a single point with a search for lower electronic states, magnetic ones included. The values in HSE06-D3(BJ), rev-vdW-DF2, RPBE and ωB97M-V are such single points on r²SCAN+rVV10's structures, and not those methods' own minima or saddles. RPBE has no dispersion term, so can put a state that dispersion binds, as it does a large adsorbed molecule, far too high.", "search": "Paths were searched with the potential PET-MAD (PET-MAD-S 1.6, learned from r²SCAN without spin), with D3(BJ) added. From 1 choice of reacting atoms it relaxed 110 poses with the bonds half made, tried to climb from 16 of them to saddles, and drove the bonds from 10 other starts, and found 26 paths, repeats included. 4 of the lowest paths were then tried in DFT. The record gives one that runs downhill from the gas if there is one, and otherwise the lowest, preferring those without side reactions. Each saddle has a negative curvature in DFT, and was followed down on both sides. A lower path, or another reaction altogether, may exist. Any barrier between the gas and the path's start wasn't searched for in DFT. Beside those counts, a second search from 37 new starts, with another learned potential, offered DFT two further paths. The path that is given came from it. The lowest product was also sought by a second search, from new starts.", "clusters": "A value “on a cluster” is the slab's in ωB97M-V, plus the named method's less ωB97M-V's on H11ClGe2Si2, which is cut from each structure around the reacting atoms, with H on its 8 cut bonds. A gas is its own cluster. Those runs are the DFT code's, all-electron and scalar-relativistic, with the functionals in x2c-TZVPPall with added diffuse functions, and with no counterpoise correction. CCSD(T) is on restricted Hartree–Fock orbitals, with a frozen core and frozen natural orbitals, in x2c-TZVPPall, and MP2 adds the step to x2c-QZVPPall with diffuse functions, without extrapolating. Whatever the cluster leaves out, such as most of a molecule's binding by dispersion, stays the hybrid's. As a test of the cut, the change from r²SCAN+rVV10 to ωB97M-V in the barrier differs by 0.00 eV between cluster and slab, or 0% of that value.", "zero_point_terms": "They are harmonic, from the vibrations of 8 atoms at and around the reacting bonds, with all the others held.", "warnings": "The optimiser's points go through the program's interface for dynamics, which can warn of a trajectory's energy whenever the search jumps to an unrelated structure. A real change of electronic state at a given structure shows against its single point, and is then listed as a doubt."}, "known_errors": ["Where 17 saddles from the same search were set against experiments, mostly for small molecules on silicon and metals, r²SCAN+rVV10's energy from the gas was off by 0.38 eV on average (70% of their mean size), and too low in 16. Against seven measured activation energies of eliminations from silanes, halodisilanes and germanes in the gas, r²SCAN+rVV10 with zero-point terms was off by 0.18 eV on average (8%), and missed our mark on the changes between like reactions (0.28 eV off, or about 100% of their mean size). On those molecules ωB97M-V (7%) and CCSD(T) (5%) met our marks. The highest step of one atom's removal didn't predict the measured activation energies of eight whole etches of Si and SiO₂, and missed our mark. Three of those, all by halogens or their atoms, had a stage for which no path to a stable product was found, and the other five were off by 0.8 eV on average (about 80%).", "In a random 44 steps with a whole barrier, a harder search from another seed moved that by a mean 0.04 eV (3%), and lowered no highest saddle by over 0.05 eV, but in two it found only a barrier 0.3 or 0.5 eV (5 or 48%) higher. Of eight with a partial or stray path, it lowered one by 1.05 eV (75% of those barriers' mean). Of 11 with no barrier, it gave a saddle in one. ", "Energies are electronic ones, extrapolated to no smearing, with no zero-point, thermal or entropy terms and no spin–orbit coupling. They hold for this slab and coverage, and the slab's size wasn't varied for this case."], "doubts": ["The alloy is one random arrangement, with each layer half Ge and every dimer Si–Ge, whereas Ge gathers at a real face."], "reacting_bonds": {"mechanism_searched": "The reacting Si atom gains Cl, and the H atom from which it parts gains H.", "site_and_mechanism": "directly", "bonds_to_form": ["Si49–Cl81", "H73–H82"], "bonds_to_break": ["Cl81–H82", "Si49–H73"]}, "outcome": "One saddle was found on the path.", "values": [{"quantity": "barrier", "definition": "The energy of the saddle less that of the path's start.", "eV": {"r²SCAN+rVV10": 1.2, "CCSD(T) on a cluster": 1.47, "HSE06-D3(BJ)": 1.25, "rev-vdW-DF2": 1.13, "RPBE": 1.36, "ωB97M-V": 1.37}, "agreement": "The slab's 4 methods with dispersion span 0.24 eV, or 20% of r²SCAN+rVV10's value.", "zero_point_term_to_add_eV": {"r²SCAN+rVV10": -0.04}}, {"quantity": "saddle's energy from the gas", "definition": "The energy of the saddle less that of the reactants apart. It's negative where the saddle lies below the gas's level.", "eV": {"r²SCAN+rVV10": 1.03, "CCSD(T) on a cluster": 1.29, "HSE06-D3(BJ)": 1.03, "rev-vdW-DF2": 0.98, "RPBE": 1.51, "ωB97M-V": 1.18}, "agreement": "The slab's 4 methods with dispersion agree on the sign, and span 0.20 eV, or 19% of r²SCAN+rVV10's value. RPBE, without dispersion, has the same sign as r²SCAN+rVV10.", "zero_point_term_to_add_eV": {"r²SCAN+rVV10": -0.01}}, {"quantity": "reverse barrier", "definition": "The energy of the saddle less that of the path's end.", "eV": {"r²SCAN+rVV10": 1.92, "CCSD(T) on a cluster": 2.12, "HSE06-D3(BJ)": 1.92, "rev-vdW-DF2": 1.88, "RPBE": 2.16, "ωB97M-V": 2.05}, "agreement": "The slab's 4 methods with dispersion span 0.17 eV, or 9% of r²SCAN+rVV10's value.", "zero_point_term_to_add_eV": {"r²SCAN+rVV10": 0.02}}, {"quantity": "largest rise", "definition": "Each method's own largest rise from one state to a later one, between the reactants and the products, among the states that it calculated. In r²SCAN+rVV10 it's from the path's start to the saddle.", "eV": {"r²SCAN+rVV10": 1.2, "CCSD(T) on a cluster": 1.47, "HSE06-D3(BJ)": 1.25, "rev-vdW-DF2": 1.13, "RPBE": 1.51, "ωB97M-V": 1.37}, "agreement": "The slab's 4 methods with dispersion span 0.24 eV, or 20% of r²SCAN+rVV10's value.", "zero_point_term_to_add_eV": {"r²SCAN+rVV10": -0.04}}, {"quantity": "adsorption energy", "definition": "The energy of the path's start less that of the reactants apart. It's negative where the gas binds, before it reacts. Only places near the reacting sites were searched.", "eV": {"r²SCAN+rVV10": -0.17, "CCSD(T) on a cluster": -0.18, "HSE06-D3(BJ)": -0.22, "rev-vdW-DF2": -0.16, "RPBE": 0.16, "ωB97M-V": -0.18}, "agreement": "The slab's 4 methods with dispersion agree on the sign, and span 0.06 eV, or 35% of r²SCAN+rVV10's value. RPBE, without dispersion, has the opposite sign to r²SCAN+rVV10.", "zero_point_term_to_add_eV": {"r²SCAN+rVV10": 0.03}}, {"quantity": "reaction energy", "definition": "The energy of the products apart less that of the reactants apart. It's negative where the step releases energy. The surface after was relaxed from this path's end, and may not be in its lowest form.", "eV": {"r²SCAN+rVV10": -0.86, "CCSD(T) on a cluster": -0.78, "HSE06-D3(BJ)": -0.83, "rev-vdW-DF2": -0.86, "RPBE": -0.67, "ωB97M-V": -0.81}, "agreement": "The slab's 4 methods with dispersion agree on the sign, and span 0.05 eV, or 6% of r²SCAN+rVV10's value. RPBE, without dispersion, has the same sign as r²SCAN+rVV10.", "zero_point_term_to_add_eV": {"r²SCAN+rVV10": -0.08}}, {"quantity": "reaction energy before anything leaves", "definition": "The energy of the path's end less that of the reactants apart.", "eV": {"r²SCAN+rVV10": -0.89, "CCSD(T) on a cluster": -0.83, "HSE06-D3(BJ)": -0.89, "rev-vdW-DF2": -0.9, "RPBE": -0.64, "ωB97M-V": -0.86}, "agreement": "The slab's 4 methods with dispersion agree on the sign, and span 0.04 eV, or 4% of r²SCAN+rVV10's value. RPBE, without dispersion, has the same sign as r²SCAN+rVV10.", "zero_point_term_to_add_eV": {"r²SCAN+rVV10": -0.02}}, {"quantity": "desorption energy of what leaves", "definition": "The energy of the products apart less that of the path's end. It includes the surface's relaxation afterwards, and no barrier to it was searched for.", "eV": {"r²SCAN+rVV10": 0.03, "CCSD(T) on a cluster": 0.05, "HSE06-D3(BJ)": 0.06, "rev-vdW-DF2": 0.04, "RPBE": -0.03, "ωB97M-V": 0.05}, "agreement": "The slab's 4 methods with dispersion agree on the sign, and span 0.03 eV.", "zero_point_term_to_add_eV": {"r²SCAN+rVV10": -0.06}}], "rate_constants": {"about": "log₁₀ of rates in s⁻¹ over one saddle at one site, by harmonic transition-state theory. Each takes its method's energies, and r²SCAN+rVV10's quantum vibrations of the atoms that the zero-point terms cover, with those under 50 cm⁻¹ raised to that. The spread is that of the methods with dispersion. It isn't the whole error, since tunnelling, other paths, anharmonic motion and the other atoms' entropy are left out. None is given where a barrier is too low for the theory, or from a molecule that the method binds by under 3kT. They haven't been checked against measurements, and aren't rates of growth or etching.", "tables": [{"of": "From the gas over the saddle. It's for a free site and an ideal gas at 1 Torr, and holds while adsorbed molecules mostly desorb again. None is given where they would mostly fill the site.", "rates": [{"celsius": 25, "log10_per_second": {"r²SCAN+rVV10": -14.1, "CCSD(T) on a cluster": -18.5, "HSE06-D3(BJ)": -14.1, "rev-vdW-DF2": -13.2, "RPBE": -22.3, "ωB97M-V": -16.7}, "spread_in_decades": 5.3}, {"celsius": 250, "log10_per_second": {"r²SCAN+rVV10": -6.6, "CCSD(T) on a cluster": -9.1, "HSE06-D3(BJ)": -6.6, "rev-vdW-DF2": -6.1, "RPBE": -11.3, "ωB97M-V": -8.1}, "spread_in_decades": 3.0}, {"celsius": 600, "log10_per_second": {"r²SCAN+rVV10": -2.4, "CCSD(T) on a cluster": -3.9, "HSE06-D3(BJ)": -2.5, "rev-vdW-DF2": -2.2, "RPBE": -5.3, "ωB97M-V": -3.3}, "spread_in_decades": 1.7}]}, {"of": "From the path's start over the saddle. The molecule can desorb instead, so this doesn't rank gases by how readily they react.", "rates": [{"celsius": 25, "log10_per_second": {"r²SCAN+rVV10": -7.4, "CCSD(T) on a cluster": -12.0, "HSE06-D3(BJ)": -8.3, "rev-vdW-DF2": -6.3, "RPBE": null, "ωB97M-V": -10.2}, "spread_in_decades": 5.7}, {"celsius": 250, "log10_per_second": {"r²SCAN+rVV10": 1.1, "CCSD(T) on a cluster": -1.5, "HSE06-D3(BJ)": 0.5, "rev-vdW-DF2": null, "RPBE": null, "ωB97M-V": -0.6}}]}]}, "notes": ["A separate search over sites and conformers found no product of this equation alone that lies more than 0.05 eV below this path's."], "states": {"about": "All of these are r²SCAN+rVV10's, unless a key names another method. An atom's number is its place in the cell, and a bonded neighbour is any atom within about 1.3 times the sum of the covalent radii, which at a saddle can be a mere contact. Energies count from the surface before the step, with any arriving gas far away. An imaginary wavenumber is from DFT's curvature along a direction that the optimiser's model gave, so its size is a lower limit. Stiff vibrations are the harmonic ones above 1300 cm⁻¹, of the atoms around the reacting bonds alone. Bader's charges are left out where their basins were doubtful, and on a slab with covalent bonds between like atoms, where their signs can mislead. Löwdin's are on another scale, and are too positive by the electrons that their orbitals miss, as their mean shows. A slab's gap and edges are those of the whole thin slab at its k-points, surface states and underside included, so they aren't the material's own. Those points omit Γ, so they can overstate even the slab's gap, and serve only to compare states. Where a molecule has no bound empty level, its LUMO is a state of its box. The dipole is the whole cell's, and is positive where its positive end is on top.", "in_order": [{"state": "the surface before the step", "is": "a minimum", "lengths_Å": {"Si49–H73": 1.49}, "stiff_vibrations_per_cm": [2055, 2159], "bonded_neighbours_Å": {"Si49": "H73 1.49, Si42 2.36, Ge41 2.40, Ge52 2.45", "H73": "Si49 1.49"}, "loewdin_charges_e": {"Si49": 0.2, "H73": -0.04, "mean of all atoms": 0.03}, "gap_eV": {"r²SCAN+rVV10": 1.68, "HSE06-D3(BJ)": 2.07}, "band_edges_from_the_vacuum_eV": {"r²SCAN+rVV10": {"highest_filled": -5.06, "lowest_empty": -3.38}, "HSE06-D3(BJ)": {"highest_filled": -5.27, "lowest_empty": -3.2}}, "dipole_e_Å": 0.01}, {"state": "the arriving gas", "is": "a molecule of HCl", "lengths_Å": {"Cl81–H82": 1.28}, "stiff_vibrations_per_cm": [2972], "bonded_neighbours_Å": {"Cl81": "H82 1.28", "H82": "Cl81 1.28"}, "loewdin_charges_e": {"Cl81": -0.19, "H82": 0.28, "mean of all atoms": 0.05}, "homo_lumo_gap_eV": {"r²SCAN+rVV10": 7.77, "HSE06-D3(BJ)": 8.29}}, {"state": "the path's start", "is": "a minimum", "energy_eV": -0.17, "lengths_Å": {"Si49–Cl81": 4.05, "H73–H82": 1.76, "Cl81–H82": 1.29, "Si49–H73": 1.5}, "stiff_vibrations_per_cm": [2056, 2084, 2762], "bonded_neighbours_Å": {"Si49": "H73 1.50, Si42 2.36, Ge41 2.39, Ge52 2.45", "H73": "Si49 1.50", "Cl81": "H82 1.29", "H82": "Cl81 1.29"}, "loewdin_charges_e": {"Si49": 0.19, "H73": -0.08, "Cl81": -0.19, "H82": 0.25, "mean of all atoms": 0.03}, "gap_eV": {"r²SCAN+rVV10": 1.67, "HSE06-D3(BJ)": 2.07}, "dipole_e_Å": -0.07}, {"state": "the saddle", "is": "a saddle", "energy_eV": 1.03, "lengths_Å": {"Si49–Cl81": 2.66, "H73–H82": 0.87, "Cl81–H82": 1.8, "Si49–H73": 1.75}, "angles_deg": {"H82–Cl81–Si49": 45, "H73–Si49–Cl81": 70, "Cl81–H82–H73": 161, "Si49–H73–H82": 84}, "imaginary_wavenumber_per_cm": 629, "stiff_vibrations_per_cm": [1351, 2041, 2588], "bonded_neighbours_Å": {"Si49": "H73 1.75, H82 1.87, Si42 2.34, Ge41 2.39, Ge52 2.47, Cl81 2.66", "H73": "H82 0.87, Si49 1.75", "Cl81": "Si49 2.66", "H82": "H73 0.87, Si49 1.87"}, "loewdin_charges_e": {"Si49": 0.4, "H73": 0.03, "Cl81": -0.47, "H82": 0.19, "mean of all atoms": 0.03}, "gap_eV": {"r²SCAN+rVV10": 1.57, "HSE06-D3(BJ)": 1.97}, "dipole_e_Å": -0.06}, {"state": "the path's end", "is": "a minimum", "energy_eV": -0.89, "lengths_Å": {"Si49–Cl81": 2.08, "H73–H82": 0.74, "Cl81–H82": 3.07, "Si49–H73": 4.43}, "stiff_vibrations_per_cm": [2067, 4400], "bonded_neighbours_Å": {"Si49": "Cl81 2.08, Si42 2.36, Ge41 2.39, Ge52 2.46", "H73": "H82 0.74", "Cl81": "Si49 2.08", "H82": "H73 0.74"}, "loewdin_charges_e": {"Si49": 0.41, "H73": 0.03, "Cl81": -0.24, "H82": 0.04, "mean of all atoms": 0.03}, "gap_eV": {"r²SCAN+rVV10": 1.64, "HSE06-D3(BJ)": 2.04}, "dipole_e_Å": -0.11}, {"state": "the surface after the step", "is": "a minimum", "lengths_Å": {"Si49–Cl81": 2.08}, "stiff_vibrations_per_cm": [2061], "bonded_neighbours_Å": {"Si49": "Cl81 2.08, Si42 2.36, Ge41 2.39, Ge52 2.45", "Cl81": "Si49 2.08"}, "loewdin_charges_e": {"Si49": 0.41, "Cl81": -0.24, "mean of all atoms": 0.03}, "gap_eV": {"r²SCAN+rVV10": 1.64, "HSE06-D3(BJ)": 2.04}, "band_edges_from_the_vacuum_eV": {"r²SCAN+rVV10": {"highest_filled": -5.25, "lowest_empty": -3.61}, "HSE06-D3(BJ)": {"highest_filled": -5.47, "lowest_empty": -3.43}}, "dipole_e_Å": -0.11}, {"state": "the leaving gas", "is": "a molecule of H₂", "lengths_Å": {"H73–H82": 0.74}, "stiff_vibrations_per_cm": [4427], "bonded_neighbours_Å": {"H73": "H82 0.74", "H82": "H73 0.74"}, "loewdin_charges_e": {"H73": 0.04, "H82": 0.04, "mean of all atoms": 0.04}, "homo_lumo_gap_eV": {"r²SCAN+rVV10": 10.91, "HSE06-D3(BJ)": 11.49}}]}, "structures": {"about": "Positions in Å of the reacting groups and the atoms that hold them, with the vacuum along +z. The minima and saddles are r²SCAN+rVV10's. The slab is periodic in its plane, so two bonded atoms may be printed a cell apart.", "the path's start": "Ge41 4.22 4.07 13.93; Si42 7.00 6.84 13.86; Si49 6.08 5.05 15.08; Ge52 7.79 3.31 15.15; H73 5.73 5.41 16.50; Cl81 5.52 8.31 17.43; H82 5.65 7.08 17.07", "the saddle": "Ge41 4.19 4.04 13.94; Si42 7.02 6.86 13.82; Si49 6.08 5.06 14.99; Ge52 7.80 3.29 15.10; H73 6.36 5.05 16.71; Cl81 4.47 6.81 16.17; H82 5.74 5.66 16.73", "the path's end": "Ge41 4.21 4.07 13.93; Si42 7.00 6.85 13.84; Si49 6.06 5.07 15.08; Ge52 7.78 3.32 15.16; H73 8.98 5.44 18.39; Cl81 5.52 5.68 17.00; H82 8.27 5.67 18.37"}, "run_times": ["search for the step's paths with the learned potential PET-MAD and D3(BJ) (82 atoms): 491 s on 16 vCPUs (AMD EPYC).", "starts for a second search with the learned potential PET-MAD and D3(BJ) (82 atoms): 196 s on 8 vCPUs (Intel Xeon).", "searches for saddles and their ends with a learned potential, and not DFT (82 atoms): 37 s on one shared H100.", "single points on a second search's paths with the learned potential PET-MAD and D3(BJ) (82 atoms): 25 s on 4 vCPUs (AMD EPYC).", "r²SCAN+rVV10 relaxation, with the learned potential PET-MAD choosing the steps, 7 runs (80 to 82 atoms): 38 to 101 s each on 16 vCPUs (AMD EPYC, Intel Xeon).", "r²SCAN+rVV10 single point, with a search for lower electronic states, 10 runs (80 to 82 atoms): 66 to 360 s each on 16 vCPUs (AMD EPYC, Intel Xeon).", "r²SCAN+rVV10 relaxation of a molecule in the DFT code, with the learned potential PET-MAD choosing the steps, 2 runs (2 atoms): 11 to 18 s each on 8 vCPUs (AMD EPYC).", "r²SCAN+rVV10 single point of a molecule in the DFT code, with a search for lower electronic states, 2 runs (2 atoms): 14 to 33 s each on 8 vCPUs (AMD EPYC).", "r²SCAN+rVV10 search for saddles and their ends in the DFT code, with the learned potential PET-MAD choosing the steps (82 atoms): 778 s on 16 vCPUs (Intel Xeon).", "search for the lowest product with the learned potential PET-MAD and D3(BJ) (82 atoms): 79 s on 16 vCPUs (AMD EPYC).", "first guesses at the step's saddles with the learned potential PET-MAD and D3(BJ) (82 atoms): 400 s on 16 vCPUs (AMD EPYC).", "relaxations with a learned potential, and not DFT (80 atoms): 9 s on one shared H100.", "checks of the proposed structures with the learned potential PET-MAD and D3(BJ) (82 atoms): 18 s on 8 vCPUs (AMD EPYC).", "rev-vdW-DF2 single point of a molecule in the DFT code, with a search for lower electronic states, 2 runs (2 atoms): 8 to 10 s each on 8 vCPUs (AMD EPYC).", "RPBE single point of a molecule in the DFT code, with a search for lower electronic states, 2 runs (2 atoms): 5 to 8 s each on 8 vCPUs (AMD EPYC).", "HSE06-D3(BJ) single point of a molecule in the DFT code, with a search for lower electronic states, 2 runs (2 atoms): 11 to 15 s each on 8 vCPUs (AMD EPYC).", "ωB97M-V single point of a molecule in the DFT code, with a search for lower electronic states, 2 runs (2 atoms): 29 to 33 s each on 8 vCPUs (AMD EPYC).", "rev-vdW-DF2 single point, with a search for lower electronic states (80 atoms): 64 s on 16 vCPUs (AMD EPYC).", "RPBE single point, with a search for lower electronic states (80 atoms): 60 s on 16 vCPUs (AMD EPYC).", "HSE06-D3(BJ) single point, with a search for lower electronic states (80 atoms): 19 s on one H200.", "ωB97M-V single point, with a search for lower electronic states (80 atoms): 37 s on one H200.", "rev-vdW-DF2 single points on 4 structures in the DFT code, with a search for lower electronic states (82 atoms): 158 s on 16 vCPUs (AMD EPYC).", "RPBE single points on 4 structures in the DFT code, with a search for lower electronic states (82 atoms): 191 s on 16 vCPUs (AMD EPYC).", "HSE06-D3(BJ) single points on 4 structures in the DFT code, with a search for lower electronic states (82 atoms): 63 s on one H200.", "ωB97M-V single points on 4 structures in the DFT code, with a search for lower electronic states (82 atoms): 148 s on one H200.", "r²SCAN+rVV10 force constants by finite differences in the DFT code, 5 runs (80 to 82 atoms): 264 to 513 s each on 16 vCPUs (AMD EPYC).", "r²SCAN+rVV10 force constants by finite differences in the DFT code, 2 runs (2 atoms): 21 to 34 s each on 8 vCPUs (AMD EPYC).", "single points of a molecule or a capped cluster in HSE06-D3(BJ), ωB97M-V, r²SCAN+rVV10, in a triple-zeta basis, in the DFT code, 7 runs (2 to 16 atoms): 4 to 16 s each on 8 vCPUs (AMD EPYC).", "CCSD(T) of a molecule or a capped cluster in a triple-zeta basis, with MP2 in a quadruple-zeta one, in the DFT code, 5 runs (14 to 16 atoms): 33 to 89 s each on 16 vCPUs (AMD EPYC, Intel Xeon).", "CCSD(T) of a molecule or a capped cluster in a triple-zeta basis, with MP2 in a quadruple-zeta one, in the DFT code, 2 runs (2 atoms): 4 s each on 8 vCPUs (AMD EPYC)."]}